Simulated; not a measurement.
{"formula": "Tl6Si2O7", "space_group": "P-3", "property": "band gap", "method": {"name": "HSE06, without phonons or spin–orbit coupling, but for the values that name the coupling", "program": "dft", "known_error": "In our tests on 150 semiconductors to which it gave 1 to 4 eV, HSE06 missed the measured gap by 0.3 eV on average, and was up to about 1 eV too narrow in ionic ones."}, "notes": ["HSE06's band edges were sought on its k-mesh, at points where the ground state's bands lie at or near their edges, and where its own levels pointed to a narrower gap. So a place that symmetry doesn't fix is usually taken from those bands, and is only rough.", "The change that spin–orbit coupling makes to the gap is from HSE06 made self-consistent with it.", "In our tests on 16 gaps under 4 eV, HSE06 with the coupling was 0.2 eV narrower than measured on average, and it can be 1 eV narrower in an ionic crystal.", "Coordinates of k are in the reciprocal axes of the conventional cell."], "structure": {"cell": {"a": 9.735, "c": 7.924}, "sites": [["Tl", "6g", 0.0366, 0.3525, 0.1317], ["Tl", "6g", 0.0527, 0.3597, 0.6204], ["Si", "2d", "1/3", "2/3", 0.3333], ["Si", "2d", "1/3", "2/3", 0.9156], ["O", "2d", "1/3", "2/3", 0.1243], ["O", "6g", 0.1489, 0.5549, 0.3887], ["O", "6g", 0.1496, 0.5522, 0.8593]], "relaxed_in": "r²SCAN", "starting_structure": "a calculated one from the Materials Project"}, "values": {"band_gap_eV": 2.16, "gap_type": "indirect, but nearly direct", "valence_top_at": "near k = (0, 0, 0.32)", "conduction_bottom_at": "Γ", "least_direct_gap_eV": 2.18, "least_direct_gap_at": "Γ", "band_gap_with_spin_orbit_eV": 2.06, "least_direct_gap_with_spin_orbit_eV": 2.09}, "ground_state": {"method": "r²SCAN", "program": "dft", "energy_above_hull_meV_per_atom": 0, "band_gap_eV": 1.76, "band_gap_with_spin_orbit_eV": 1.66, "magnetic_order": "none"}, "notes_on_the_results": {"notes": ["At their nearest, the two edges' k-points lie 0.25 Å⁻¹ apart."]}, "run_times": {"this_property": ["HSE06 single point with band energies (30 atoms, 18 k-points, bands at 1 k-point): 29 s on 32 vCPUs (AMD EPYC).", "HSE06 single point with band energies (30 atoms, 9 k-points, bands at 1 k-point): 21 s on 16 vCPUs (AMD EPYC).", "HSE06+SOC single point with band energies (30 atoms, 9 k-points, bands at 1 k-point): 2.5 min on 32 vCPUs (AMD EPYC).", "Together these used 1.7 vCPU-hours."]}}